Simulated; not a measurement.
{"formula": "LuNiSi2", "space_group": "Cmcm", "property": "electron–phonon coupling and superconductivity", "method": {"name": "Harmonic phonons and their coupling to the electrons by linear response in r²SCAN, without spin–orbit coupling, and then the isotropic Eliashberg equations, with an assumed μ* of 0.13, the conventional value (arXiv:cond-mat/9604124), which we take at the phonons' root mean square energy", "program": "dft", "known_error": "In our tests on 39 superconductors it gave 0.3 to 5.5 times the measured transition temperature, and typically 1.3 times, on 20 its λ was typically 1.5 times the value inferred from experiment, and a few metals that hardly superconduct, or don't, got transitions of up to 12 K."}, "notes": ["The mesh of phonons stands for a supercell 12 Å wide. The electrons' smearing of 0.4 eV, with which the phonons were calculated, can hide a weak charge-density wave. For the sums over the Fermi surface, the phonons and their coupling were interpolated onto a much denser mesh.", "In our test, V and two compounds of Ni got three to five times their measured transitions, and other crystals that are rich in V, Cr or Ni may too.", "A transition temperature of zero means that none was found down to 0.1 K.", "Our own script gets the gap at 0 K, which is Δ and not 2Δ, from the isotropic transition by Mitrović's fit, the coherence length from that gap, and the penetration depth from λ and the plasma energy, as means over directions for a crystal without defects."], "caution": "Some of these results are doubtful; see the notes after them.", "values": {"electron_phonon_coupling_lambda": 0.39, "lambda_by_the_element_that_moves": {"Lu": 0.13, "Ni": 0.09, "Si": 0.17}, "three_lowest_branches_share_of_lambda_percent": 22, "most_strongly_coupled_share_of_the_zone_that_gives_half_of_lambda_percent": 40, "superconducting_temperature_K": 0.26, "superconducting_temperature_at_other_mu_star_K": {"0.10": 0.65, "0.16": 0}, "superconducting_temperature_anisotropic_K": 0.31, "superconducting_temperature_by_mcmillans_formula_K": 0.31, "superconducting_temperature_by_allen_and_dynes_formula_K": 0.32, "superconducting_gap_meV": 0.039, "london_penetration_depth_nm": 47, "coherence_length_nm": 2600, "sommerfeld_coefficient_with_phonon_enhancement_mJ_per_K2_per_mol_of_formula_units": 4.1, "states_of_both_spins_at_fermi_level_per_eV_per_atom": 0.32, "plasma_energy_eV": 4.9, "root_mean_square_fermi_speed_1e6_m_per_s": 0.68, "coupling_weighted_logarithmic_mean_phonon_energy_meV": 19, "coupling_weighted_root_mean_square_phonon_energy_meV": 26, "lambda_times_mean_square_phonon_energy_meV2": 260, "phonon_energy_below_which_half_of_lambda_lies_meV": 19, "highest_phonon_energy_meV": 56}, "structure": {"cell": {"a": 3.861, "b": 16.457, "c": 3.881}, "sites": [["Lu", "4c", 0, 0.105, 0.25], ["Ni", "4c", 0, 0.3251, 0.25], ["Si", "4c", 0, 0.4601, 0.25], ["Si", "4c", 0, 0.7494, 0.25]], "relaxed_in": "r²SCAN", "starting_structure": "a calculated one from the Materials Project"}, "ground_state": {"method": "r²SCAN", "program": "dft", "energy_above_hull_meV_per_atom": 0, "magnetic_order": "none"}, "notes_on_the_results": {"notes": ["The anisotropic transition temperature is from equations that let the gap vary over the Fermi surface, and follow the density of states away from the Fermi level. At a quarter of that temperature, the middle 90% of the states at the Fermi level have gaps of 0.032 to 0.061 meV, a spread of 64% of their mean. With a transition under 1 K, that spread is unsure, and isn't among the values.", "With an eighth of the points on the mesh for the Fermi surface, λ comes out 1% lower, and the transition within 0.1 K. The full mesh's density of states is within 3% of the converged one. The phonons' own mesh wasn't refined. The phonons were calculated directly at none of the wavevectors that would double the primitive cell, so an instability there could be missed.", "The remaining notes are on the crystal's structure and ground state.", "Learned potentials relaxed some other structures of this formula and put them higher, and DFT didn't calculate them, so one may still be lower."]}, "run_times": {"this_property": ["r²SCAN single point, 2 runs (8 atoms): 6 s (72 k-points) and 22 s (720 k-points) on 4 vCPUs (AMD EPYC).", "r²SCAN relaxation (8 atoms, 320 k-points, 4 steps): 10 s on 16 vCPUs (AMD EPYC).", "r²SCAN DFPT electron–phonon coupling with its ground state, Boltzmann resistivity and Eliashberg equations (8 atoms, 405 k-points, 15-point q-mesh, 7,680-point fine k- and q-mesh): 28 min on 60 vCPUs (Intel Xeon).", "Together these used 28 vCPU-hours."]}}